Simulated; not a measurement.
{"material": "amorphous Co₇₃Ta₁₂Si₉P₆", "nominal_atomic_percent": {"Co": 73.0, "P": 6.0, "Si": 9.0, "Ta": 12.0}, "how_its_cells_were_made": "The learned potential PET-OMat-S 1.0 cooled 4 melts of about 100 atoms (starting temperature 2100 to 2300 K) at 23 to 72 K/ps, with its pressure corrected to DFT's, to 45% of their starting temperature, and then to 300 K in a few ps. VASP, in r²SCAN at one k-point, with collinear spin from a ferromagnetic start, then relaxed each glass's atoms and volume at 0 K. So fast a quench leaves more disorder than a real glass has, and the composition may really crystallise or unmix.", "cell": "Number 3 of 4. One cell's values scatter about the glass's.", "atoms_in_the_cell": {"Co": 72, "P": 6, "Si": 9, "Ta": 12}, "structure": {"method": "A learned potential's quench, relaxed in r²SCAN by VASP.", "cubic_cell_side_angstrom": 10.497, "positions_angstrom": {"Co": [[4.0, 2.77, 5.06], [10.05, 9.78, 0.89], [6.14, 7.3, 4.87], [1.02, 5.31, 7.58], [6.42, 1.13, 2.03], [0.48, 4.72, 4.85], [4.18, 0.39, 1.74], [8.75, 3.36, 5.24], [6.39, 5.3, 2.68], [9.9, 6.79, 4.31], [2.0, 3.6, 1.27], [9.89, 10.29, 8.95], [6.03, 10.26, 8.15], [5.59, 2.38, 10.47], [9.43, 5.52, 6.43], [6.23, 4.75, 8.87], [5.65, 1.3, 6.13], [1.66, 7.69, 1.67], [3.61, 7.51, 5.35], [2.44, 2.98, 7.47], [2.32, 9.31, 6.16], [5.58, 7.13, 1.47], [6.2, 7.4, 9.61], [7.89, 6.49, 8.3], [0.72, 0.91, 7.0], [3.1, 1.71, 0.21], [1.71, 9.83, 10.34], [9.96, 6.49, 1.05], [3.48, 9.7, 4.0], [7.86, 7.16, 2.42], [1.28, 8.6, 4.11], [10.15, 7.49, 7.84], [6.27, 7.87, 7.15], [4.56, 6.21, 7.1], [1.29, 3.54, 9.46], [6.36, 3.01, 3.99], [8.99, 5.05, 2.63], [2.23, 6.33, 3.89], [4.75, 9.54, 6.07], [0.23, 2.86, 3.15], [2.51, 4.01, 3.59], [1.55, 0.46, 4.57], [1.15, 7.05, 5.97], [8.23, 3.9, 7.66], [3.78, 3.81, 9.87], [2.71, 4.96, 5.9], [7.92, 3.21, 9.91], [6.2, 9.44, 0.66], [0.45, 7.94, 9.92], [7.81, 5.57, 4.54], [1.84, 10.06, 2.18], [0.87, 5.28, 2.4], [3.44, 9.87, 8.49], [10.12, 0.03, 3.29], [6.71, 5.48, 6.56], [2.38, 7.38, 8.11], [4.13, 6.27, 9.67], [8.88, 1.54, 1.71], [7.13, 3.43, 1.53], [1.67, 2.65, 5.28], [8.35, 7.48, 6.1], [3.55, 5.63, 1.82], [4.77, 3.78, 7.1], [6.49, 2.31, 8.27], [7.72, 5.63, 0.45], [9.85, 2.24, 9.03], [8.13, 9.03, 8.08], [9.88, 3.8, 0.87], [1.73, 1.21, 8.94], [8.2, 8.77, 4.05], [0.01, 3.29, 7.03], [4.25, 1.69, 8.41]], "P": [[3.56, 7.77, 2.82], [6.73, 3.24, 6.14], [4.91, 0.29, 10.04], [8.45, 3.05, 3.15], [4.47, 8.06, 8.3], [3.09, 5.02, 8.18]], "Si": [[10.11, 1.58, 5.15], [7.13, 9.59, 5.98], [10.06, 8.28, 2.59], [3.15, 0.94, 6.47], [2.43, 1.74, 2.87], [8.07, 9.88, 2.01], [5.48, 4.95, 0.51], [1.21, 9.31, 8.1], [5.03, 1.02, 3.91]], "Ta": [[3.71, 8.49, 0.31], [8.42, 8.14, 10.42], [9.98, 9.42, 5.84], [4.75, 5.19, 4.55], [8.42, 1.17, 7.15], [9.7, 5.13, 9.24], [7.8, 0.82, 4.23], [4.56, 3.14, 2.18], [0.6, 1.47, 0.73], [1.78, 5.86, 10.41], [5.78, 9.11, 3.13], [7.78, 0.69, 10.13]]}}, "density": {"method": "The volume that VASP's r²SCAN gave after the learned potential's quench.", "known_error": "Against 31 measured amorphous metals it was 3% high on average, and its root-mean-square error in a change was 9%.", "g_per_cm3": 9.84}}